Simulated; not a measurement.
{"formula": "Hf2Pt2SnGe", "space_group": "Pm", "property": "effective masses", "method": {"name": "r²SCAN without spin–orbit coupling or phonons, as the bare bands' conductivity masses, averaged over each edge's carriers at 300 K", "program": "The DFT code and BoltzTraP2 26.3.1", "known_error": "In our tests against HSE06 with spin–orbit coupling, r²SCAN's mean masses were 8% off for the electrons of 12 semiconductors and 13% off for the holes of nine, which were mostly too light."}, "notes": ["A carrier's mass is the harmonic mean over directions.", "The distance to the next band is the least at one k-point, among the states within 0.1 eV of the edge.", "Spin–orbit coupling on its heavy atoms can change the masses markedly.", "Coordinates of k are in the reciprocal axes of the conventional cell.", "The remaining notes are on the crystal's structure and ground state.", "In an intermetallic compound, boride, carbide or silicide of a transition metal, the gap in r²SCAN can be too wide as well as too narrow.", "With spin–orbit coupling a gap in r²SCAN is usually too narrow, so it needn't be nearer the real one than the gap without."], "caution": "Some of these results are doubtful; see the notes after them.", "structure": {"cell": {"a": 10.815, "b": 4.416, "c": 10.818, "beta": 109.5}, "sites": [["Hf", "1a", 0, 0, 0], ["Hf", "1a", 0.2441, 0, 0.7517], ["Hf", "1a", 0.4933, 0, 0.4897], ["Hf", "1a", 0.7492, 0, 0.2476], ["Hf", "1b", 0.1211, 0.5, 0.3674], ["Hf", "1b", 0.37, 0.5, 0.1225], ["Hf", "1b", 0.6267, 0.5, 0.8767], ["Hf", "1b", 0.8686, 0.5, 0.6216], ["Pt", "1a", 0.2442, 0, 0.9992], ["Pt", "1a", 0.497, 0, 0.7473], ["Pt", "1a", 0.7408, 0, 0.4919], ["Pt", "1a", 0.9981, 0, 0.244], ["Pt", "1b", 0.1201, 0.5, 0.6271], ["Pt", "1b", 0.3695, 0.5, 0.3662], ["Pt", "1b", 0.6271, 0.5, 0.1278], ["Pt", "1b", 0.8777, 0.5, 0.8773], ["Sn", "1a", 0.4977, 0, 0.999], ["Sn", "1a", 0.7472, 0, 0.7473], ["Sn", "1a", 0.9964, 0, 0.4972], ["Sn", "1b", 0.3708, 0.5, 0.6218], ["Ge", "1a", 0.2459, 0, 0.2454], ["Ge", "1b", 0.1212, 0.5, 0.8739], ["Ge", "1b", 0.6207, 0.5, 0.3703], ["Ge", "1b", 0.8736, 0.5, 0.1227]], "relaxed_in": "r²SCAN", "starting_structure": "a calculated one from the Open Quantum Materials Database"}, "values": {"electron_mass_mₑ": 0.88, "electron_masses_by_direction_mₑ": {"along b": 0.86, "at 3° from [10−1]": 0.88, "at 3° from [101]": 0.91}, "electron_density_of_states_mass_mₑ": 2.0, "effective_density_of_conduction_states_at_300_K_per_cm3": 6.9e+19, "conduction_bottom_at": "Γ", "distance_to_the_next_conduction_band_eV": 0.0, "hole_mass_mₑ": 0.62, "hole_masses_by_direction_mₑ": {"along b": 0.56, "at 13° from the normal to the bc plane": 0.63, "at 13° from c": 0.7}, "hole_density_of_states_mass_mₑ": 2.2, "effective_density_of_valence_states_at_300_K_per_cm3": 8.2e+19, "valence_top_at": "Γ", "distance_to_the_next_valence_band_eV": 0.0}, "ground_state": {"method": "r²SCAN", "program": "dft", "energy_above_hull_meV_per_atom": 15, "magnetic_order": "none"}, "notes_on_the_results": {"notes": ["Two bands meet at the valence top, to within 5 meV.", "With spin–orbit coupling the conduction bottom is at a point near k = (0.04, 0.5, −0.04), so the electrons' masses may differ from these.", "The remaining notes are on the crystal's structure and ground state.", "The ground state's band edges weren't searched for again with spin–orbit coupling, so its gap with that may be too wide."]}, "run_times": {"this_property": ["r²SCAN single point with band energies, 6 runs (24 atoms, 24 k-points): from 30 s (bands at 39 k-points) to 11 min (bands at 320 k-points) on 16 vCPUs, summing to 35 min.", "BoltzTraP2, band interpolation and Boltzmann transport (24 atoms, 10 bands, 806 irreducible k-points): 23 s on 4 vCPUs (AMD EPYC).", "Together these used 9.4 vCPU-hours."]}}